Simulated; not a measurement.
{"title": "Dissociative adsorption, on bare W(110): SiCl₄ dissociates at its bond to Cl", "sort": "dissociative adsorption", "process": "Steps of this sort occur in chemical vapour and atomic layer deposition. These molecules and this surface are one of many combinations that were calculated for comparison, and need not be a working process.", "equation": "SiCl₄ → SiCl₃* + Cl*", "notation": "A star marks what is bound to the surface.", "surface": "bare W(110)", "molecules": ["SiCl₄, silicon tetrachloride"], "series": [{"series": "on several surfaces: SiCl₄ dissociates at its bond to Cl", "what_changes": "the surface", "here": "bare W(110)"}, {"series": "on bare W(110): MCl₄ dissociates at its bond to Cl", "what_changes": "the central atom M", "here": "Si"}, {"series": "on bare W(110): SiL₄ dissociates at its bond to L", "what_changes": "the ligand L", "here": "Cl"}, {"series": "on bare W(110): a precursor of Si dissociates at its bond to Cl", "what_changes": "the rest of the precursor", "here": "SiCl₄"}], "method": {"slab": "The slab was cut from the bulk crystal, with 4 atomic layers. The lowest 2 are held at the bulk's places. The cell has r²SCAN+rVV10's own lattice constants. For this record DFT relaxed all but the 32 held atoms of the slab's 64 (W₆₄), in a periodic cell of 10.95 by 10.95 Å at 109° (1.13 nm²) that is 25 Å high.", "dft": "Plane-wave PAW DFT in our DFT code, with a cutoff of 510 eV (around which the plane waves fade out), a 3×3 mesh of k-points centred on Γ, Gaussian smearing of 0.2 eV and a dipole correction. Each gas is one molecule in a box, at the same cutoff. Structures were converged on r²SCAN+rVV10's own forces, to 0.03 eV/Å unless a doubt says otherwise, by our optimiser, in which a learned potential only chooses the next point. Each energy is then a single point with a search for lower electronic states, magnetic ones included. The values in rev-vdW-DF2 and RPBE are such single points on r²SCAN+rVV10's structures, and not those methods' own minima or saddles. RPBE has no dispersion term, so can put a state that dispersion binds, as it does a large adsorbed molecule, far too high.", "search": "Paths were searched with the potential PET-MAD (PET-MAD-S 1.6, learned from r²SCAN without spin), with D3(BJ) added. From 8 choices of reacting atoms it relaxed 196 poses with the bonds half made, tried to climb from 33 of them to saddles, and drove the bonds from 20 other starts, and found 21 paths, repeats included. The choices were of these sorts: over one W atom; with the molecule's Si brought to a W atom bonded to ten W, and its Cl to a W atom bonded to ten W; with only the ligand brought to a W atom bonded to ten W. A second learned potential made 141 further searches for saddles and relaxed 200 poses of the adsorbed gas. 9 of the lowest paths were then tried in DFT. The record gives one that runs downhill from the gas if there is one, and otherwise the lowest, preferring those without side reactions. A lower path, or another reaction altogether, may exist. Any barrier between the gas and the path's start wasn't searched for in DFT.", "zero_point_terms": "They are harmonic, from the vibrations of 6 atoms at and around the reacting bonds, with all the others held. Each is for r²SCAN+rVV10's own states, and needn't suit a method whose value is between others.", "warnings": "The optimiser's points go through the program's interface for dynamics, which can warn of a trajectory's energy whenever the search jumps to an unrelated structure. A real change of electronic state at a given structure shows against its single point, and is then listed as a doubt."}, "known_errors": ["This sort of step missed our check against measurements. Against 10 barriers from the gas to the dissociation of H₂, CH₄ and NH₃ on elemental metals, derived from experiments, r²SCAN+rVV10 was off by 0.34 eV on average (55% of their mean size), and too low in 9. Of 24 differences over 0.3 eV between those cases, r²SCAN+rVV10 had the right sign in 24, and was off by 0.26 eV (35%) on average. Most of the references are for a rigid face, where ours relaxes. That of H₂ on Ru is on the way in from the gas, where ours is a later saddle. No precursor was checked.", "In 97 random steps of this kind, searched with one potential, a second search with twice the tries found a path more than 0.1 eV lower, or one with no barrier, in 16, where barriers averaged 0.9 eV. Three slower ones hadn't ended, and neither search can find a mechanism that wasn't among its routes.", "On our structures, mostly of non-metals, VASP's single points repeated 133 of r²SCAN+rVV10's barriers to 0.008 eV on average (1% of their mean size), and 159 reaction energies to 0.012 eV (1%). A finer k-mesh moved such values by under 0.01 eV on average (under 1%), and by 0.17 eV at most.", "Energies are electronic ones, extrapolated to no smearing, with no zero-point, thermal or entropy terms and no spin–orbit coupling. They hold for this slab and coverage, and the slab's size wasn't varied for this case."], "doubts": ["Some of these results are doubtful; see the notes after them."], "reacting_bonds": {"site_and_mechanism": "over one W atom", "bonds_to_break": ["Si65–Cl66"], "pairs_that_the_search_drew_together": ["Si65–W52", "Cl66–W52"]}, "outcome": "No barrier was found along this path. DFT followed it downhill to the reacted state. It starts 0.73 eV below the reactants apart, with the gas's nearest atom 2.8 Å from one of the surface's. That took a rough scan of the bonds' lengths out of a shallow minimum, which rose by no more than 0.05 eV.", "values": [{"quantity": "barrier from the path's start to its end", "definition": "No saddle was found, in r²SCAN+rVV10. The other methods didn't test that.", "eV": {"r²SCAN+rVV10": 0.0}}, {"quantity": "adsorption energy", "definition": "The energy of the path's start less that of the reactants apart. It's negative where the gas binds, before it reacts. Only places near the reacting sites were searched.", "eV": {"r²SCAN+rVV10": -0.73, "rev-vdW-DF2": -0.56, "RPBE": 0.65}, "agreement": "The slab's 2 methods with dispersion agree on the sign, and span 0.17 eV, or 23% of r²SCAN+rVV10's value. RPBE, without dispersion, has the opposite sign to r²SCAN+rVV10.", "zero_point_term_to_add_eV": {"r²SCAN+rVV10": 0.01}}, {"quantity": "reaction energy, with further reactions", "definition": "The energy of the path's end less that of the reactants apart. It's negative where the step releases energy. The product is the minimum in which this path ends, and may not be the lowest. It isn't that of the equation as written, since other bonds have changed too (in the path's end, W50–Cl68, W51–Si65, W51–Cl68 and W55–Cl68 formed, and Si65–Cl68 parted).", "eV": {"r²SCAN+rVV10": -3.79, "rev-vdW-DF2": -3.36, "RPBE": -1.73}, "agreement": "The slab's 2 methods with dispersion agree on the sign, and span 0.43 eV, or 11% of r²SCAN+rVV10's value. RPBE, without dispersion, has the same sign as r²SCAN+rVV10.", "zero_point_term_to_add_eV": {"r²SCAN+rVV10": -0.01}}, {"quantity": "reaction energy to the lowest product found", "definition": "The same equation's energy, to the lowest product of a separate search over sites and conformers, which a learned potential proposed and DFT relaxed. No path to that product was calculated. This case's series take this value. Its route or site, before it relaxed: with the molecule's Si brought to a W atom bonded to ten W, and its Cl to a W atom bonded to ten W. In it Si65 is bonded to Cl66, Cl68, Cl69 and W52; Cl67 is bonded to W63, W59 and W64.", "eV": {"r²SCAN+rVV10": -3.55, "rev-vdW-DF2": -3.25, "RPBE": -1.78}, "agreement": "The slab's 2 methods with dispersion agree on the sign, and span 0.30 eV, or 8% of r²SCAN+rVV10's value. RPBE, without dispersion, has the same sign as r²SCAN+rVV10."}], "states": {"about": "All of these are r²SCAN+rVV10's, unless a key names another method. An atom's number is its place in the cell, and a bonded neighbour is any atom within about 1.3 times the sum of the covalent radii, which at a saddle can be a mere contact. Energies count from the surface before the step, with any arriving gas far away. Where a molecule has no bound empty level, its LUMO is a state of its box. A d band's centre is taken from 10 eV below the Fermi level to 5 eV above. The dipole is the whole cell's, and is positive where its positive end is on top.", "in_order": [{"state": "the surface before the step", "is": "a minimum", "bonded_neighbours_Å": {"W52": "10 W at 2.68 to 3.16"}, "bader_charges_e": {"W52": -0.06}, "work_function_eV": 4.99, "d_band_centres_from_the_fermi_level_eV": {"W52": -0.2}, "dipole_e_Å": 0.06}, {"state": "the arriving gas", "is": "a molecule of SiCl₄", "lengths_Å": {"Si65–Cl66": 2.02}, "bonded_neighbours_Å": {"Si65": "Cl69 2.02, Cl68 2.02, Cl67 2.02, Cl66 2.02", "Cl66": "Si65 2.02"}, "bader_charges_e": {"Si65": 3.03, "Cl66": -0.76}, "homo_lumo_gap_eV": {"r²SCAN+rVV10": 7.08}}, {"state": "the path's start", "is": "a minimum", "energy_eV": -0.73, "lengths_Å": {"Si65–Cl66": 2.05, "Si65–W52": 3.89, "Cl66–W52": 2.78}, "bonded_neighbours_Å": {"W52": "10 W at 2.71 to 3.19, Cl66 2.78", "Si65": "Cl69 2.02, Cl68 2.04, Cl67 2.05, Cl66 2.05", "Cl66": "Si65 2.05, W52 2.78"}, "bader_charges_e": {"W52": 0.04, "Si65": 2.97, "Cl66": -0.79, "sum over the atoms from the gas": -0.13}, "work_function_eV": 4.03, "dipole_e_Å": 0.66, "other_bonds_since_the_reactants": "W51–Cl68 and W63–Cl67 formed"}, {"state": "the path's end", "is": "a minimum", "energy_eV": -3.79, "lengths_Å": {"Si65–Cl66": 3.08, "Si65–W52": 2.52, "Cl66–W52": 2.63}, "bonded_neighbours_Å": {"W52": "Si65 2.52, Cl66 2.63, 10 W at 2.71 to 3.22", "Si65": "Cl69 2.07, Cl67 2.19, W51 2.43, W52 2.52", "Cl66": "W49 2.47, W64 2.60, W52 2.63"}, "bader_charges_e": {"W52": 0.14, "Si65": 1.08, "Cl66": -0.62, "sum over the atoms from the gas": -1.66}, "work_function_eV": 4.81, "dipole_e_Å": 0.17, "other_bonds_since_the_reactants": "W49–Cl66, W50–Cl68, W51–Si65, W51–Cl68, W55–Cl68, W63–Cl67 and W64–Cl66 formed, and Si65–Cl68 parted"}]}, "structures": {"about": "Positions in Å of the reacting groups and the atoms that hold them, with the vacuum along +z. The slab is periodic in its plane, so two bonded atoms may be printed a cell apart. The minima and saddles are r²SCAN+rVV10's.", "the path's start": "W49 3.65 5.18 12.63; W50 6.39 -2.60 12.62; W51 5.49 -0.01 12.67; W52 4.57 2.60 12.69; W55 8.23 0.00 12.62; W63 2.72 -0.01 12.69; W64 1.80 2.60 12.61; Si65 4.25 0.87 16.15; Cl66 4.45 2.78 15.46; Cl67 2.51 0.04 15.46; Cl68 5.82 -0.24 15.48; Cl69 4.21 0.89 18.17", "the path's end": "W49 3.65 5.21 12.65; W50 6.38 -2.63 12.64; W51 5.47 -0.04 12.74; W52 4.59 2.60 12.74; W55 8.25 0.02 12.66; W63 2.74 -0.04 12.73; W64 1.76 2.59 12.64; Si65 4.48 1.02 14.70; Cl66 3.09 3.76 14.56; Cl67 2.46 0.41 15.31; Cl68 6.98 -1.09 14.54; Cl69 5.31 1.29 16.58"}, "notes_on_the_results": {"doubts": ["By the path's end, W50–Cl68, W51–Si65, W51–Cl68 and W55–Cl68 formed, and Si65–Cl68 parted too. The equation doesn't show that, and the energies include it."]}, "run_times": ["search for the step's paths with the learned potential PET-MAD and D3(BJ) (69 atoms): 2,198 s on 16 vCPUs (AMD EPYC).", "first guesses at the step's saddles with the learned potential PET-MAD and D3(BJ) (69 atoms): 155 s on 16 vCPUs (Intel Xeon).", "searches for saddles and their ends with a learned potential, and not DFT, 3 runs (69 atoms): 23 to 197 s each on one shared H100.", "turning groups about their bonds, with no energies: 3 s on 4 vCPUs (AMD EPYC).", "relaxations with a learned potential, and not DFT, 2 runs (69 atoms): 11 to 31 s each on one shared H100.", "checks of the proposed structures with the learned potential PET-MAD and D3(BJ), 2 runs (69 atoms): 12 to 85 s each on 8 vCPUs (AMD EPYC).", "r²SCAN+rVV10 relaxation in our DFT code, with the learned potential PET-MAD choosing the steps, 9 runs (64 to 69 atoms): 88 to 1,351 s each on 16 vCPUs (AMD EPYC, Intel Xeon).", "r²SCAN+rVV10 single point in our DFT code, with a search for lower electronic states, 11 runs (64 to 69 atoms): 448 to 1,380 s each on 16 vCPUs (AMD EPYC, Intel Xeon).", "r²SCAN+rVV10 relaxation of a molecule in our DFT code, with the learned potential PET-MAD choosing the steps (5 atoms): 17 s on 8 vCPUs (AMD EPYC).", "r²SCAN+rVV10 single point of a molecule in our DFT code, with a search for lower electronic states (5 atoms): 17 s on 8 vCPUs (AMD EPYC).", "r²SCAN+rVV10 search for saddles and their ends in our DFT code, with the learned potential PET-MAD choosing the steps (69 atoms): 5,676 s on 16 vCPUs (AMD EPYC).", "search for the lowest product with the learned potential PET-MAD and D3(BJ) (69 atoms): 354 s on 16 vCPUs (AMD EPYC).", "rev-vdW-DF2 single point in our DFT code, with a search for lower electronic states, 2 runs (64 to 69 atoms): 357 to 1,010 s each on 16 vCPUs (AMD EPYC, Intel Xeon).", "RPBE single point in our DFT code, with a search for lower electronic states, 2 runs (64 to 69 atoms): 319 to 369 s each on 16 vCPUs (AMD EPYC, Intel Xeon 6975P-C).", "rev-vdW-DF2 single point of a molecule in our DFT code, with a search for lower electronic states (5 atoms): 14 s on 8 vCPUs (AMD EPYC).", "RPBE single point of a molecule in our DFT code, with a search for lower electronic states (5 atoms): 7 s on 8 vCPUs (AMD EPYC).", "rev-vdW-DF2 single points on 2 structures in our DFT code, with a search for lower electronic states (69 atoms): 983 s on 16 vCPUs (AMD EPYC).", "RPBE single points on 2 structures in our DFT code, with a search for lower electronic states (69 atoms): 609 s on 16 vCPUs (AMD EPYC).", "r²SCAN+rVV10 force constants by finite differences in our DFT code, 3 runs (64 to 69 atoms): 196 to 1,684 s each on 16 vCPUs (AMD EPYC, Intel Xeon).", "r²SCAN+rVV10 force constants by finite differences in our DFT code (5 atoms): 68 s on 8 vCPUs (AMD EPYC)."]}